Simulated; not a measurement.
{"formula": "Ni3GaTe2", "space_group": "P6_3/mmc", "property": "plasma frequency and Fermi velocity", "method": {"name": "r²SCAN+rVV10", "program": "The DFT code and BoltzTraP2 26.3.1", "known_error": "In our tests on 28 metals, its plasma frequencies missed the measured ones by 13% in the median and were mostly too high, most of all in the magnets Fe and FeSn, at 1.7 and 2.6 times the measured."}, "notes": ["BoltzTraP2 interpolated the bands from 224 irreducible k-points. The sums over the Fermi surface are at 300 K, without spin–orbit coupling. The plasma frequency is Drude's, unscreened. All electrons are taken to have one mean free path λ, which isn't calculated. Correlations that make electrons heavier are left out."], "structure": {"cell": {"a": 3.935, "c": 16.152}, "sites": [["Ni", "2c", "1/3", "2/3", 0.25], ["Ni", "4e", 0, 0, 0.1695], ["Ga", "2d", "1/3", "2/3", 0.75], ["Te", "4f", "1/3", "2/3", 0.0953]], "relaxed_in": "r²SCAN+rVV10", "starting_structure": "a calculated one from the Open Quantum Materials Database"}, "values": {"plasma_frequency_eV": 4.02, "rms_fermi_velocity_1e5_m_per_s": 4.29, "resistivity_times_mean_free_path_1e-16_ohm_m2": 14.4, "lowest_plasma_frequency_eV": 1.62, "highest_plasma_frequency_eV": 4.79, "resistivity_times_mean_free_path_along_best_axis_1e-16_ohm_m2": 10.2, "resistivity_times_mean_free_path_along_worst_axis_1e-16_ohm_m2": 77.1}, "ground_state": {"method": "r²SCAN+rVV10", "program": "dft", "energy_above_hull_meV_per_atom": 0, "magnetic_order": "none"}, "notes_on_the_results": {"notes": ["The plasma frequency is 4.79 eV in the ab plane and 1.62 along c, with a root mean square of 4.02. On their own k-mesh, these sums have 0.61 states per eV and atom at the Fermi level.", "The resistivity times λ is 10.2 × 10⁻¹⁶ Ω m² in the ab plane and 77.1 along c, with a harmonic mean of 14.4."]}, "run_times": {"this_property": ["r²SCAN+rVV10 single point with band energies, 5 runs (12 atoms, 300 k-points): from 9 s (bands at 38 k-points) to 29 s (bands at 320 k-points) on 16 vCPUs, summing to 1.7 min.", "BoltzTraP2, band interpolation and Boltzmann transport, 3 runs (12 atoms, 11 bands): from 5 s (38 irreducible k-points) to 6 s (224 irreducible k-points) on 4 vCPUs (AMD EPYC), summing to 16 s.", "Together these used 28 vCPU-minutes."]}}